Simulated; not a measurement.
{"formula": "Ba3Lu2O5Se", "space_group": "P4/mmm", "property": "spin–orbit splittings at the band edges", "method": {"name": "r²SCAN with spin–orbit coupling", "program": "dft", "known_error": "In our tests on 11 semiconductors with no atom heavier than tellurium, r²SCAN's split-off energies were typically 5% under the measured ones (in Carrier and Wei, arXiv:cond-mat/0403409), while its gaps are usually too narrow, and its spin splittings have had only one test against measurement (Sakano et al., arXiv:1205.3005)."}, "notes": ["The bands, and so the gap, were made self-consistent with spin–orbit coupling, with no atom moved.", "The crystal has an inversion, which with time reversal keeps every level twofold, so no band's spins are split.", "r²SCAN puts lutetium's filled 4f level too high, so it may form the valence top here or mix into it, where a real crystal's doesn't.", "The remaining notes are on the crystal's structure and ground state.", "The gap in r²SCAN is typically 20 to 30% too narrow, by our tests."], "structure": {"cell": {"a": 4.326, "c": 11.508}, "sites": [["Ba", "1a", 0, 0, 0], ["Ba", "2g", 0, 0, 0.3451], ["Lu", "2h", 0.5, 0.5, 0.1802], ["O", "1c", 0.5, 0.5, 0], ["O", "4i", 0, 0.5, 0.2031], ["Se", "1d", 0.5, 0.5, 0.5]], "relaxed_in": "r²SCAN", "starting_structure": "a calculated one, made by putting other elements into a structure from the Materials Project or the Crystallography Open Database and relaxing it with the learned potential PET-OMat"}, "values": {"r²SCAN_gap_without_the_coupling_eV": 3.08, "r²SCAN_gap_with_the_coupling_eV": 2.95, "valence_top_at": "Γ", "conduction_bottom_at": "Γ", "valence_spin_splitting_meV": 0, "valence_spin_splitting_coefficient_α_eV_Å": 0, "conduction_spin_splitting_meV": 0, "conduction_spin_splitting_coefficient_α_eV_Å": 0}, "ground_state": {"method": "r²SCAN", "program": "dft", "energy_above_hull_meV_per_atom": 0, "magnetic_order": "none"}, "notes_on_the_results": {"notes": ["Without the coupling, neither edge is a threefold level that lies clear of the other bands, so no split-off energy is given."]}, "run_times": {"this_property": ["r²SCAN+SOC single point with band energies (11 atoms, 50 k-points, with a search for the band edges over many further k-points): 8 s on 16 vCPUs (AMD EPYC)."]}}